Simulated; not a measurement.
{"formula": "BPO4", "space_group": "I-4", "property": "the gap in a hybrid whose exact exchange follows the crystal's screening at every distance", "method": {"name": "a range-separated dielectric-dependent hybrid, starting from the crystal as relaxed in r²SCAN", "program": "dft", "run_in": "DD-RSH-CAM", "in_general": "DD-RSH-CAM (Chen et al., 2018, Phys. Rev. Materials 2, 073803) has full exact exchange at short range, and at long range a share 1/ε∞, by r²SCAN. Elements beyond Ni bring spin–orbit coupling, except beside some lanthanides. Zero-point motion is omitted. On 37 semiconductors without O or Cu, at measured cells, its mean error was 0.16 eV, and plain HSE06's 0.22. Many oxides' gaps are 0.5 to 1 eV too wide. The DFT code gives the permittivity, the screening and the levels. Our own scripts fit the range, and find the band edges, taking levels between the k-mesh's points from a like hybrid of shorter range.", "caveats": ["DD-RSH-CAM tends to overestimate gaps over 10 eV. In our tests four that it put at 13.7 to 23.7 eV were 0.6 to 2.1 eV too wide, with zero-point motion allowed for."]}, "notes": ["The DFT code calculated the crystal as relaxed in r²SCAN, with no atom moved, and made its orbitals self-consistent in the dielectric-dependent hybrid DD-RSH-CAM. Here its share of exact exchange falls from 100% at short range to 39.5% at long range, and the rest is PBE's. The share is half way down when two electrons are 0.32 Å apart.", "DD-RSH-CAM tends to overestimate gaps over 10 eV. In our tests four that it put at 13.7 to 23.7 eV were 0.6 to 2.1 eV too wide, with zero-point motion allowed for."], "values": {"band_gap_by_DD-RSH-CAM_in_eV": 12.42, "excess_of_the_least_direct_gap_over_the_band_gap_by_DD-RSH-CAM_in_eV": 0.26, "electronic_permittivity_by_r²SCAN": 2.53, "inverse_range_of_the_screening_in_Å⁻¹": 1.47}, "structure": {"cell": {"a": 4.352, "c": 6.659}, "sites": [["B", "2a", 0, 0, 0], ["P", "2c", 0, 0.5, 0.25], ["O", "8g", 0.1387, 0.2414, 0.1231]], "relaxed_in": "r²SCAN", "starting_structure": "a measured one from the Crystallography Open Database"}, "notes_on_the_results": {"notes": ["The share at long range is the inverse of the electronic permittivity, which by perturbation theory in r²SCAN is 2.53, the mean of the principal values 2.52, 2.52 and 2.54.", "The inverse range, μ = 1.47 Å⁻¹, is fitted to the screening, as calculated at 266 wavevectors in the random-phase approximation on r²SCAN's bands.", "Band gap in DD-RSH-CAM, without spin–orbit coupling: 12.42 eV, indirect, from the zone-boundary point k = (0, 0, 1) to Γ. The least direct gap is 12.68 eV, at Γ. Here k is in the reciprocal axes of the conventional cell."]}, "run_times": {"this_calculation": ["r²SCAN DFPT permittivity and Born charges with their ground state (6 atoms, 144 k-points): 19 s on 4 vCPUs (AMD EPYC).", "RPA@r²SCAN dielectric matrix at one q-point with its ground state (6 atoms, 2×2×2 k-mesh, 566 empty bands, 150 eV screening cutoff): 4 s on 4 vCPUs (AMD EPYC).", "DD-RSH-CAM single point (6 atoms, 75 k-points): 6 s on 16 vCPUs (Intel Xeon).", "DD-RSH-CAM's screened stand-in single point with band energies (6 atoms, 75 k-points, bands at 6 k-points): 14 s on 16 vCPUs (Intel Xeon).", "Together these used 6.9 vCPU-minutes."]}}